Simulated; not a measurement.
{"formula": "ZrCu", "space_group": "Pm-3m", "property": "relaxed structure and formation energy", "method": {"name": "r²SCAN", "program": "dft", "known_error": "On alloys and other crystals with few anions or none in our tests, it missed measured formation enthalpies by 0.05 eV per atom and volumes by 1.5% on average. Its competing phases and elements may have used one too. Put on one zero, their energies agreed within 0.13 meV per atom in nine of ten, but about one magnetic run in fifty ended in another state."}, "notes": ["A learned potential took the relaxation's first steps, and DFT finished it. No distortion of lower symmetry was looked for, except any that an order of spins or orbitals brings, so the crystal may be unstable against one.", "The hull is built from a list of measured and predicted phases of these elements, in the same method. Most of those were relaxed by a learned potential and then loosely by DFT, which in a few left the potential's cell as it was.", "In our tests the cohesive energies of 22 transition metals missed by 0.4 eV per atom on average, and a compound carries its elements' errors in proportion.", "The states at the Fermi level are averaged over about 0.1 eV.", "The formation energy is relative to ω-Zr (lower in r²SCAN than its usual form) and fcc Cu.", "A real form can lie above another if it is made at high pressure or temperature. DFT can also misrank two forms, as r²SCAN puts rutile above anatase, and hcp Co above bcc.", "r²SCAN can give a metal moments that are too large, or that the real one lacks, and can choose the wrong order."], "values": {"formation_energy_eV_per_atom": -0.118, "energy_above_hull_meV_per_atom": 46, "cohesive_energy_eV_per_atom": 4.91, "band_gap_eV": 0.0, "states_at_fermi_level_per_eV_per_atom": 0.52, "unenhanced_sommerfeld_coefficient_mJ_per_K2_per_mol_of_atoms": 1.23, "density_g_per_cm3": 7.4, "volume_Å3_per_atom": 17.36, "magnetic_order": "ferromagnetic", "kind_of_order_is_decided_in_this_method": true, "net_moment_μB_per_formula_unit": 0.78, "dimensions_of_bonding": 3, "is_polar": false, "nearest_neighbours_Å": {"Zr–Cu": 2.83}, "neighbours": {"Zr": "8 Cu at 2.83 Å and 6 Zr at 3.26 Å", "Cu": "8 Zr at 2.83 Å and 6 Cu at 3.26 Å"}, "lowest_mixture_of_other_formulas": [{"formula": "Zr7Cu10", "space_group": "Cmce", "share_of_atoms": 0.654, "formation_energy_eV_per_atom": -0.183, "structure_is_from": "the Materials Project"}, {"formula": "Zr2Cu", "space_group": "I4/mmm", "share_of_atoms": 0.346, "formation_energy_eV_per_atom": -0.128, "structure_is_from": "the Materials Project"}], "energy_above_that_mixture_meV_per_atom": 46}, "measured": ["The measured melting point is 1208 K, by differential scanning calorimetry (Castellero and Battezzati, Journal of Non-Crystalline Solids, 2023).", "Measured on Zr50Cu50 (amorphous, metallic glass): density 7.33 g/cm³.", "Measured on Cu50Zr50 (amorphous): density 7.3 g/cm³ (metallic glass)."], "structure": {"cell": {"a": 3.262}, "sites": [["Zr", "1a", 0, 0, 0], ["Cu", "1b", 0.5, 0.5, 0.5]], "relaxed_in": "r²SCAN", "before_relaxation": {"source": "a calculated one from the Materials Project", "space_group": "Pm-3m", "cell": {"a": 3.253}, "sites": [["Zr", "1a", 0, 0, 0], ["Cu", "1b", 0.5, 0.5, 0.5]]}}, "notes_on_the_results": {"notes": ["Another structure of this formula, one from the Materials Project in space group Cm, lies 25 meV per atom below the crystal. That structure has a formation energy of −0.142 eV per atom and 17.4 Å³ per atom, and is listed with 8 atoms in its primitive cell. On its own mesh of k-points, that structure's gap is zero in r²SCAN. The Materials Project or the COD lists a sample in that space group.", "The relaxed crystal is itself among the listed phases, one from the Materials Project, and the Materials Project or the COD lists a sample in its space group."]}, "run_times": {"relaxation_and_ground_state": ["The learned potential PET-MAD, first guess at the structure, which DFT may not use (2 atoms): 9 s on 4 vCPUs (Intel Xeon).", "r²SCAN single point, 5 runs: from 5 s (2 atoms, 256 k-points, spin-polarised) to 10 s (4 atoms, 1,000 k-points, spin-polarised, light settings) on 4 vCPUs (AMD EPYC), summing to 34 s.", "r²SCAN single point, 2 runs (8 atoms, spin-polarised): 9 s (864 k-points, light settings) and 22 s (1,728 k-points) on 16 vCPUs (AMD EPYC).", "r²SCAN relaxation, 2 runs (2 atoms, spin-polarised, 4 steps): 8 s (2,916 k-points) and 17 s (6,912 k-points) on 4 vCPUs (AMD EPYC).", "r²SCAN relaxation (8 atoms, 256 k-points, spin-polarised, 4 steps): 10 s on 16 vCPUs (AMD EPYC).", "r²SCAN single point, 2 runs (4 atoms, spin-polarised, light settings): 8 s (10×10×10 k-mesh) and 19 s (1,000 k-points) on 4 vCPUs (AMD EPYC).", "r²SCAN relaxation (4 atoms, 2,800 k-points, spin-polarised, 8 steps): 67 s on 16 vCPUs (AMD EPYC).", "r²SCAN single point with band energies (2 atoms, 6,912 k-points, bands at 204 k-points, spin-polarised): 12 s on 4 vCPUs (AMD EPYC).", "Together these used 36 vCPU-minutes."]}}